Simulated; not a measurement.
{"formula": "BaCaZn", "space_group": "I4mm", "property": "plasma frequency and Fermi velocity", "method": {"name": "r²SCAN", "program": "The DFT code and BoltzTraP2 26.3.1", "known_error": "In our tests on 28 metals, its plasma frequencies missed the measured ones by 13% in the median and were mostly too high, most of all in the magnets Fe and FeSn, at 1.7 and 2.6 times the measured."}, "notes": ["BoltzTraP2 interpolated the bands from 180 irreducible k-points. The sums over the Fermi surface are at 300 K, without spin–orbit coupling. The plasma frequency is Drude's, unscreened. All electrons are taken to have one mean free path λ, which isn't calculated. Correlations that make electrons heavier are left out.", "These are the figures of the magnetic order that is given, and can change much with that order."], "caution": "The crystal's structure or ground state is in some doubt; see the notes after the results.", "values": {"plasma_frequency_eV": 3.25, "rms_fermi_velocity_1e5_m_per_s": 4.68, "resistivity_times_mean_free_path_1e-16_ohm_m2": 23.6, "lowest_plasma_frequency_eV": 2.87, "highest_plasma_frequency_eV": 3.42, "resistivity_times_mean_free_path_along_best_axis_1e-16_ohm_m2": 20.9, "resistivity_times_mean_free_path_along_worst_axis_1e-16_ohm_m2": 31.9, "spin_polarisation_of_current_percent": 3}, "structure": {"cell": {"a": 3.923, "c": 14.239}, "sites": [["Ba", "2a", 0, 0, 0], ["Ca", "2a", 0, 0, 0.2587], ["Zn", "2a", 0, 0, 0.6493]], "relaxed_in": "r²SCAN", "starting_structure": "a calculated one from the Open Quantum Materials Database"}, "ground_state": {"method": "r²SCAN", "program": "dft", "energy_above_hull_meV_per_atom": 31, "magnetic_order": "ferromagnetic", "kind_of_order_is_decided_in_this_method": false}, "notes_on_the_results": {"notes": ["The plasma frequency is 3.42 eV in the ab plane and 2.87 along c, with a root mean square of 3.25.", "The resistivity times λ is 20.9 × 10⁻¹⁶ Ω m² in the ab plane and 31.9 along c, with a harmonic mean of 23.6.", "The mean plasma frequency is 2.34 eV for the majority spin and 2.26 eV for the minority spin, which add in squares. In these sums the two spins have 0.24 and 0.43 states per eV and atom, with root-mean-square velocities of 5.58 and 4.08 × 10⁵ m/s. With one relaxation time, the current's spin polarisation is 3%, in favour of the majority spin.", "The remaining notes are on the crystal's structure and ground state.", "Another structure of this formula, one from Alexandria in space group Cmcm, lies 9 meV per atom below the crystal.", "The magnetic order is undecided, since no order with opposed spins was tried. DFT often gives a metal weak moments that the real one lacks, so this one's may not be real."]}, "run_times": {"this_property": ["r²SCAN single point with band energies (3 atoms, 1,944 k-points, bands at 87 k-points, spin-polarised): 2.0 min on 4 vCPUs (Intel Xeon).", "r²SCAN single point with band energies, 2 runs (3 atoms, 1,944 k-points, spin-polarised): 14 s (bands at 180 k-points) and 18 s (bands at 320 k-points) on 16 vCPUs (AMD EPYC).", "BoltzTraP2, band interpolation and Boltzmann transport, 2 runs (3 atoms, 6 bands): 6 s (180 irreducible k-points) and 8 s (87 irreducible k-points) on 4 vCPUs (Intel Xeon).", "Together these used 18 vCPU-minutes."]}}